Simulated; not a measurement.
{"formula": "Fe3Ir3Si2", "space_group": "R3m", "property": "magnetic ground state among collinear orders", "method": {"name": "r²SCAN", "program": "dft", "known_error": "On metals of V to Ni other than oxides and halides in our tests, it told rightly whether a magnet has a net moment or is an antiferromagnet in 82 of 96, made strong magnets' net moments 14% too large on average, and gave moments to 13 of 22 that have no magnetic order. Its competing phases and elements may have used any of our builds. Put on one zero, their energies agreed within 0.13 meV per atom in nine of ten, but about one magnetic run in fifty ended in another state."}, "notes": ["The moments are spins alone, and a site's is that within a sphere whose radius is about 0.4 of its atom's shortest bond.", "A label such as Fe1 counts that element's sites, in the structure's order.", "The values with spin–orbit coupling rest on a further run, with no atom moved and the spins started along c. All the others leave it out.", "Moments that are too large can reverse the polarisation's sign, as they do in iron.", "r²SCAN puts the magnetic metals Cr, Fe and Co too low in energy beside many of their compounds, so one that has been made can seem unstable, most of all where that element is among its competing phases.", "In our tests r²SCAN made most magnetic metals' net moments too large, a few by over half. A weak moment can be several times too large, and even a large one may not be real."], "caution": "Some of these results are doubtful; see the notes after them.", "values": {"magnetic_order": "ferromagnetic", "kind_of_order_is_decided_in_this_method": true, "net_moment_μB_per_formula_unit": 10.57, "magnetisation_T": 1.2, "site_moments_μB": {"Fe1": 3.22, "Fe2": 2.47, "Fe3": 3.21, "Ir1": 0.6, "Ir2": 0.53, "Ir3": 0.51}, "spin_polarisation_at_fermi_level_percent": -36, "with_spin_orbit": {"sizes_of_spin_moments_μB": {"Fe": {"from": 2.45, "to": 3.18}, "Ir": 0.51}, "net_spin_moment_μB_per_formula_unit": 10.37}, "without_it_on_the_same_k_points": {"sizes_of_spin_moments_μB": {"Fe": {"from": 2.46, "to": 3.2}, "Ir": 0.53}, "net_spin_moment_μB_per_formula_unit": 10.46}, "list_of_orders": [{"order": "parallel spins", "energy_meV_per_magnetic_atom": 0}, {"order": "spins opposed in none of the Fe1–Fe2 pairs at 2.45 Å, none of the Fe2–Fe3 pairs at 2.53 Å, all of the Fe1–Fe3 pairs at 4.32 Å and none of the Fe2–Fe3 pairs at 4.87 Å", "energy_meV_per_magnetic_atom": 64}, {"order": "spins opposed in all of the Fe1–Fe2 pairs at 2.45 Å, none of the Fe2–Fe3 pairs at 2.53 Å, none of the Fe1–Fe3 pairs at 4.32 Å and none of the Fe2–Fe3 pairs at 4.87 Å", "energy_meV_per_magnetic_atom": 100}]}, "structure": {"cell": {"a": 4.161, "c": 20.465}, "sites": [["Fe", "3a", 0, 0, 0], ["Fe", "3a", 0, 0, 0.1196], ["Fe", "3a", 0, 0, 0.4913], ["Ir", "3a", 0, 0, 0.3681], ["Ir", "3a", 0, 0, 0.6188], ["Ir", "3a", 0, 0, 0.8714], ["Si", "3a", 0, 0, 0.2418], ["Si", "3a", 0, 0, 0.748]], "relaxed_in": "r²SCAN", "starting_structure": "a guess, made by putting other elements into another crystal's structure, and relaxing or resizing it with learned potentials"}, "ground_state": {"method": "r²SCAN", "program": "dft", "energy_above_hull_meV_per_atom": 79}, "notes_on_the_results": {"notes": ["By their coarse meshes of k-points, the list's energies can be several meV off.", "The polarisation is averaged over about 0.1 eV, and is negative since it favours the minority spin.", "This is the lowest state found from 19 collinear starts. The list's distances and energies, per Fe, are from rougher runs with fewer k-points, on the structure relaxed from parallel spins. With the two compared states relaxed and with the full k-points, the best other state lies 62 meV per Fe higher. The list leaves out further states, from +120 up.", "It isn't a half-metal: the minority spin has a gap of 0.13 eV, but the Fermi level lies 0.19 eV above it."]}}